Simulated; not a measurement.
{"formula": "BiMgIn2O6", "space_group": "R3", "property": "orbital make-up of the electronic states", "method": {"name": "r²SCAN, with Löwdin's projections of the states", "program": "our DFT code", "known_error": "In our tests on 61 crystals, our DFT code and VASP agreed within 0.05 eV on a centre and 1 point on a share nine times in ten, but another choice of orbitals often changes a share by 10 to 60% of itself, and typically moves a centre by 0.1 eV, or by 0.3 for an early metal's d and 0.7 for a metal's p."}, "notes": ["Our DFT code projects the states on free atoms' orbitals, made orthogonal by Löwdin's method, and our own script averages over energy, so counts and shares are approximate.", "A shell's centre is the mean energy of the middle 80% of its filled states, over all its element's atoms, and its marks are the means around their 10% and 90% points. Its count includes its share of the bonds, so a formally empty shell has one too.", "What a shell has below the lowest energy that is counted, as in the 2s bands of N, O and F, is left out, so its count can be short.", "Energies are from the valence-band top, and states are counted down to −12 eV, or −17 for Bi 6s and In 5s. A shell may have gaps between its marks, so its centre is a mean and needn't be a level. Weight in a distant band can pull a mark far out, and the centre too.", "The shares of the highest filled and the lowest empty state are means over any states that are degenerate with them. Those within 0.3 eV can differ, since a flatter band nearby can outweigh that state.", "The rest of the states lies in shells that aren't named, such as most elements' outer s, or in no orbital, as between the atoms. Most metals' empty p shells aren't projected on, so their neighbours' counts and shares take in part of that weight.", "These states are calculated without spin–orbit coupling, which would split Bi 6p and In 5p.", "The remaining notes are on the crystal's structure and ground state.", "The gap of an oxide of Zn, Cd, In or tetravalent Sn in r²SCAN is often half the real one.", "r²SCAN can choose the wrong magnetic order, or give one to a crystal that really has none."], "caution": "The crystal's structure or ground state is in some doubt; see the notes after the results.", "structure": {"cell": {"a": 5.525, "c": 14.548}, "sites": [["Bi", "3a", 0, 0, 0], ["Mg", "3a", 0, 0, 0.4959], ["In", "3a", 0, 0, 0.2808], ["In", "3a", 0, 0, 0.7862], ["O", "9b", 0.0132, 0.2927, 0.392], ["O", "9b", 0.0357, 0.6729, 0.5567]], "relaxed_in": "r²SCAN", "starting_structure": "a calculated one from the Alexandria database"}, "values": {"filled_shells": {"Bi 6s": {"electrons_per_atom": 1.5, "centre_eV": -8.96, "lower_mark_eV": -10.0, "upper_mark_eV": -0.6}, "Bi 6p": {"electrons_per_atom": 1.2, "centre_eV": -4.62, "lower_mark_eV": -5.8, "upper_mark_eV": -2.9}, "In 5s": {"electrons_per_atom": 0.6, "centre_eV": -5.82, "lower_mark_eV": -6.7, "upper_mark_eV": -3.8}, "In 5p": {"electrons_per_atom": 0.7, "centre_eV": -4.08, "lower_mark_eV": -5.7, "upper_mark_eV": -2.5}, "O 2p": {"electrons_per_atom": 5.0, "centre_eV": -3.14, "lower_mark_eV": -5.6, "upper_mark_eV": -1.7}}, "shares_within_0.3_eV_of_the_valence_band_top_percent": {"O 2p": 71, "Bi 6s": 22, "In 5p": 1, "Bi 6p": 1, "In 5s": 1, "the rest": 4}, "shares_within_0.3_eV_of_the_conduction_band_bottom_percent": {"O 2p": 68, "Bi 6s": 19, "In 5s": 3, "In 5p": 2, "Bi 6p": 1, "the rest": 7}, "shares_of_the_highest_filled_state_percent": {"O 2p": 71, "Bi 6s": 24, "In 5p": 1, "Bi 6p": 1, "the rest": 3}, "shares_of_the_lowest_empty_state_percent": {"O 2p": 63, "Bi 6s": 16, "In 5s": 5, "In 5p": 4, "Bi 6p": 1, "the rest": 11}}, "ground_state": {"method": "r²SCAN", "program": "our DFT code", "energy_above_hull_meV_per_atom": 82, "magnetic_order": "antiferromagnetic"}, "notes_on_the_results": {"notes": ["The remaining notes are on the crystal's structure and ground state.", "By the formula's charges, its Bi has a partly filled s shell, so in the real crystal those ions may split into two valences, and have no moments. In our tests the lowest forms of BaBiO₃, SrBiO₃ and BiO₂ had two Bi sites and no moments."]}, "run_times": {"this_property": ["Our DFT code, r²SCAN single point with density of states (20 atoms, 6×6×6 k-mesh, 12×12×12 k-mesh for the density of states, spin-polarised): 2.9 min on 16 vCPUs (AMD EPYC)."]}}